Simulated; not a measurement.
{"formula": "Sr3Zn3Ga2", "space_group": "Cmcm", "property": "electric field gradients and quadrupole couplings", "method": {"name": "r²SCAN", "program": "dft", "known_error": "In our tests on 74 crystals, 83 quadrupole couplings of various elements lay typically 10% from the measured ones, and within 25% four times in five, though small ones can be far off."}, "notes": ["The gradients are for atoms at rest. Vzz is the tensor's principal value of largest size. A coupling is the size of eQVzz/h, for the isotope's tabulated quadrupole moment Q (Stone, IAEA, INDC(NDS)-0833, 2021). A site's number counts its element's sites in the structure's order."], "caution": "Some of these results are doubtful; see the notes after them.", "structure": {"cell": {"a": 4.665, "b": 11.101, "c": 15.699}, "sites": [["Sr", "4c", 0, 0.0938, 0.25], ["Sr", "8f", 0, 0.3934, 0.0997], ["Zn", "4c", 0, 0.7903, 0.25], ["Zn", "8f", 0, 0.1119, 0.0398], ["Ga", "8f", 0, 0.3085, 0.6022]], "relaxed_in": "r²SCAN", "starting_structure": "a calculated one from the Alexandria database"}, "values": {"sites": {"Sr1": {"Vzz_1e21_V_per_m2": 3.86, "asymmetry": 0.18, "isotope": "87Sr", "quadrupole_coupling_size_MHz": 28.5, "highest_NQR_line_MHz": 4.73}, "Sr2": {"Vzz_1e21_V_per_m2": 2.72, "asymmetry": 0.16, "isotope": "87Sr", "quadrupole_coupling_size_MHz": 20.1, "highest_NQR_line_MHz": 3.34}, "Zn1": {"Vzz_1e21_V_per_m2": -5.93, "asymmetry": 0.39, "isotope": "67Zn", "quadrupole_coupling_size_MHz": 17.5, "highest_NQR_line_MHz": 5.1}, "Zn2": {"Vzz_1e21_V_per_m2": 4.24, "asymmetry": 0.43, "isotope": "67Zn", "quadrupole_coupling_size_MHz": 12.5, "highest_NQR_line_MHz": 3.63}, "Ga": {"Vzz_1e21_V_per_m2": 3.83, "asymmetry": 0.83, "Vzz_axis": "at 87° to its shortest bond (to Zn)", "isotope": "69Ga", "quadrupole_coupling_size_MHz": 15.8, "highest_NQR_line_MHz": 8.78}}}, "ground_state": {"method": "r²SCAN", "program": "dft", "energy_above_hull_meV_per_atom": 18, "magnetic_order": "none"}, "notes_on_the_results": {"notes": ["By Löwdin's projections, Ga's p orbital along the axis of Vzz holds 0.93 electrons, and the two across it 0.99 each on average. These counts move charge from anions to cations, so they compare only between sites with like neighbours, and to about 0.03 electron. In our tests an imbalance of under 0.2 electron followed the gradient poorly.", "At Sr1, Sr2, Zn1 and Zn2, a coarser mesh of k-points may change the gradient by up to a quarter, or by 0.04 × 10²¹ V/m² where it is small.", "Where the asymmetry is near 1, Vzz's sign and axis say little."]}, "run_times": {"this_property": ["r²SCAN single point with electric field gradients, 2 runs (16 atoms): 21 s (288 k-points) and 29 s (480 k-points) on 16 vCPUs (AMD EPYC).", "r²SCAN single point (16 atoms, 288 k-points): 25 s on 16 vCPUs (AMD EPYC).", "Together these used 20 vCPU-minutes."]}}